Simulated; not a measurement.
{"material": "amorphous As₄₂Ge₁₃Se₄₅", "nominal_atomic_percent": {"As": 42.0, "Ge": 13.0, "Se": 45.0}, "how_its_cells_were_made": "A learned potential (a NEP) cooled 6 melts of about 100 atoms (starting temperature 1200 K) at 0.7 K/ps, under 0.3 GPa, and another, PET-MAD, annealed them. VASP, in r²SCAN+rVV10 without spin, then relaxed each glass's atoms and volume at 0 K. The melts were cooled under a load, which was chosen to bring six trial glasses near their measured densities. So fast a quench leaves more disorder than a real glass has, and the composition may really crystallise or unmix.", "cell": "Number 5 of 6. One cell's values scatter about the glass's.", "atoms_in_the_cell": {"As": 42, "Ge": 13, "Se": 45}, "structure": {"method": "A learned potential's quench, last relaxed in r²SCAN+rVV10 by our DFT code.", "cubic_cell_side_angstrom": 14.1, "positions_angstrom": {"As": [[9.57, 0.96, 1.54], [9.23, 7.25, 0.34], [0.18, 6.91, 5.1], [11.43, 1.58, 4.93], [11.31, 13.8, 12.48], [7.57, 1.95, 0.25], [6.44, 2.06, 11.16], [12.88, 13.33, 0.24], [2.15, 4.73, 8.21], [1.76, 11.2, 6.65], [9.92, 7.84, 12.16], [0.78, 1.95, 0.84], [5.96, 3.69, 9.16], [12.64, 12.89, 10.59], [7.42, 9.25, 10.48], [10.07, 4.82, 0.31], [8.74, 6.39, 3.76], [8.07, 0.62, 3.49], [10.26, 10.26, 12.47], [5.6, 10.52, 9.28], [3.74, 4.42, 10.1], [6.39, 12.86, 9.88], [12.5, 1.47, 1.3], [3.32, 8.91, 4.36], [9.91, 13.74, 4.83], [9.23, 12.68, 0.92], [6.41, 9.32, 13.84], [13.37, 5.89, 1.38], [5.25, 3.14, 13.0], [11.5, 12.03, 1.82], [12.09, 2.08, 12.26], [3.15, 10.83, 2.72], [1.61, 12.96, 4.88], [7.84, 4.23, 1.25], [13.69, 8.76, 8.3], [8.46, 3.86, 3.62], [6.24, 4.08, 4.82], [3.96, 6.87, 10.19], [11.78, 10.53, 10.58], [1.8, 2.25, 8.35], [11.04, 8.32, 6.23], [12.2, 7.04, 11.59]], "Ge": [[8.58, 10.54, 7.33], [13.92, 10.1, 11.65], [12.64, 4.18, 9.43], [5.21, 12.56, 12.92], [5.26, 7.86, 3.19], [6.75, 2.59, 6.91], [8.71, 0.12, 6.91], [3.13, 3.21, 5.15], [0.04, 2.54, 6.69], [6.4, 6.97, 10.44], [11.7, 10.08, 0.33], [5.34, 7.08, 13.7], [2.82, 11.42, 10.27]], "Se": [[13.32, 5.5, 13.12], [4.83, 2.64, 3.54], [7.27, 5.64, 8.66], [0.85, 3.13, 4.51], [0.4, 1.79, 12.57], [4.65, 13.82, 0.72], [12.65, 4.38, 7.07], [4.38, 10.32, 12.95], [6.96, 5.82, 12.47], [9.7, 10.08, 5.28], [0.85, 11.39, 3.18], [1.19, 8.81, 10.16], [11.4, 4.74, 2.3], [6.5, 9.58, 2.09], [12.73, 8.67, 4.55], [9.05, 2.35, 7.68], [4.2, 13.57, 10.97], [6.24, 10.6, 6.98], [3.29, 6.99, 12.49], [6.76, 7.22, 4.92], [9.3, 12.51, 8.54], [3.92, 12.51, 4.3], [13.6, 11.07, 7.51], [10.87, 5.5, 10.29], [13.93, 9.32, 13.87], [12.09, 1.9, 9.89], [7.43, 12.59, 12.05], [8.59, 2.51, 12.2], [12.96, 0.49, 3.4], [1.39, 7.81, 7.03], [7.59, 12.47, 2.74], [3.34, 1.42, 6.7], [3.66, 1.52, 13.54], [0.72, 12.34, 11.64], [1.12, 4.29, 1.38], [10.83, 8.37, 1.74], [4.72, 6.12, 1.66], [1.69, 7.53, 3.29], [3.78, 5.19, 6.16], [0.57, 4.76, 10.37], [9.05, 8.74, 8.79], [9.95, 6.19, 5.79], [6.33, 0.24, 6.67], [12.72, 0.6, 6.69], [2.75, 12.72, 8.22]]}}, "density": {"method": "The volume that VASP's r²SCAN+rVV10 gave after the learned potential's quench.", "known_error": "It was about 4% under the measured density in 32 chalcogenide glasses and films.", "g_per_cm3": 4.53}, "thermal_conductivity": {"method": "Calculated by the harmonic theory of Allen and Feldman, in r²SCAN+rVV10 without spin, by our plane-wave PAW DFT code. That relaxed the cell's atoms again at its volume, to 0.003 eV/Å, and found its force constants by perturbation theory, at 300 eV and Γ. They were interpolated to 4×4×4 wavevectors. The long-ranged forces of the Born charges are left out in this cell, where the filled and empty levels at that k-point, which may be a defect's, lie within 0.5 eV, and the levels there are smeared by 0.05 eV. A mode's diffusivity sums its couplings to the others by the heat flux, and we gave that sum's delta function a Gaussian's standard deviation of 0.42 meV, which is four spacings of the lower half of the modes. The modes have Bose–Einstein statistics, and the structure is frozen at every temperature. Anharmonicity, the long free paths of sound waves, any electrons' heat and a film's interfaces are left out.", "known_error": "It usually reads low, and it failed its check on changes. For about 35 chalcogenide glasses and films at room temperature, it gave a median of about 0.75 of the measured value, and 0.6 to 1.15 for eight in ten. Most bulk selenides read about 0.7, as did Ge₂Sb₂Te₅, the best-measured film, while one laboratory's films and two Te-rich glasses mostly read high. It followed the changes among bulk Ge–Ga–Se glasses, but among like tellurides it did worse than assuming none. Other temperatures are unchecked, and many such glasses soften or crystallise below 600 K.", "cautions": ["Some of these results are doubtful; see the notes after them."], "at_300_k_w_per_m_k": 0.164, "along_x_y_and_z_at_300_k_w_per_m_k": [0.152, 0.173, 0.168], "by_temperature_w_per_m_k": {"100 K": 0.148, "150 K": 0.157, "200 K": 0.161, "250 K": 0.163, "300 K": 0.164, "400 K": 0.165, "500 K": 0.166, "600 K": 0.166}, "notes_on_the_results": {"cautions": ["In this cell, some interpolated modes away from Γ are imaginary, and are left out."]}}, "run_times": ["r²SCAN+rVV10 relaxation, perturbation theory and Allen–Feldman sums in our DFT code (100 atoms): 884 s on 16 vCPUs (AMD EPYC)."]}